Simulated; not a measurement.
{"formula": "LiTaO3", "space_group": "R-3c", "property": "lattice thermal conductivity", "of": {"temperature_K": 300}, "method": {"name": "harmonic phonons by finite displacements in r²SCAN", "program": "Our DFT code for the forces and phonopy 4.13 for the interpolation, with our own scripts for the force constants and sums", "known_error": "In our tests of r²SCAN, 11 of 136 crystals with a measured structure had an imaginary mode, and in 7 crystals whose lowest mode was at 20i to 73i cm⁻¹, VASP's lay within 9 cm⁻¹ of it."}, "notes": ["The values leave out spin–orbit coupling.", "The remaining notes are on the crystal's structure and ground state.", "In a wide-gap oxide of Ti, V, Nb, Ta, Mo or W, the gap in r²SCAN is typically 0 to 15% below the measured edge of absorption, by our tests."], "caution": "Some of these results are doubtful; see the notes after them.", "values": {"conductivity_W_per_m_K": null}, "structure": {"cell": {"a": 5.181, "c": 13.685}, "sites": [["Li", "6a", 0, 0, 0.25], ["Ta", "6b", 0, 0, 0], ["O", "18e", 0.379, 0, 0.25]], "relaxed_in": "r²SCAN", "starting_structure": "a calculated one from the Open Quantum Materials Database"}, "ground_state": {"method": "r²SCAN", "program": "our DFT code", "energy_above_hull_meV_per_atom": 17, "magnetic_order": "none"}, "notes_on_the_results": {"notes": ["No conductivity was calculated, since the Boltzmann equation needs every phonon to be real.", "There are imaginary modes at 8 of the 8 wavevectors that were calculated. The lowest calculated mode is 172i cm⁻¹ at Γ. It has 57% of its kinetic energy on Li and 40% on O, and moves the atoms mostly along c. Li moves furthest. So the crystal would distort at 0 K, unless zero-point motion prevents it. Heat can make such a structure stable, which harmonic phonons can't show.", "The remaining notes are on the crystal's structure and ground state.", "The crystal lies 17 meV per atom above another structure of this formula, a measured one (COD 2101846) in space group R3c."]}, "run_times": {"this_property": ["Our DFT code, r²SCAN single point, 30 runs: from 8 s (10 atoms, 128 k-points) to 26 s (20 atoms, 64 k-points) on 4 vCPUs (AMD EPYC), summing to 9.1 min.", "Our DFT code, r²SCAN single point, 33 runs (40 atoms, 32 k-points): 13 to 25 s each on 16 vCPUs (AMD EPYC), summing to 9.3 min.", "Our DFT code, r²SCAN DFPT permittivity and Born charges with their ground state (10 atoms, 108 k-points, further k-points of its own for the field's response): 23 s on 4 vCPUs (AMD EPYC).", "phonopy, phonon spectrum and thermal properties from given force constants (10 atoms): 5 s on 4 vCPUs (AMD EPYC).", "phonopy, phonon density of states from given force constants (10 atoms): 3 s on 4 vCPUs (AMD EPYC).", "Together these used 3.1 vCPU-hours."]}}